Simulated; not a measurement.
{"formula": "AgNi3O2F6", "space_group": "P-3m1", "property": "a calculation that gave no result", "of": {"calculation": "magnetocrystalline anisotropy", "settings": {"functional": "r2SCAN", "self-consistent": false}}, "method": {"name": "magnetocrystalline anisotropy, for the crystal as relaxed in r²SCAN+U (U = 2.4 eV on Ni)", "program": "dft"}, "notes": ["The remaining notes are on the crystal's structure and ground state.", "r²SCAN+U can choose the wrong magnetic order, or give one to a crystal that really has none."], "caution": "The crystal's structure or ground state is in some doubt; see the notes after the results.", "structure": {"cell": {"a": 5.772, "c": 5.188}, "sites": [["Ag", "1a", 0, 0, 0], ["Ni", "3f", 0.5, 0, 0.5], ["O", "2d", "1/3", "2/3", 0.3349], ["F", "6i", 0.1727, 0.8273, 0.7122]], "relaxed_in": "r²SCAN+U (U = 2.4 eV on Ni)", "starting_structure": "a calculated one, made by putting other elements into a structure from the Materials Project or the Crystallography Open Database and relaxing it with the learned potential PET-OMat"}, "ground_state": {"method": "r²SCAN+U", "program": "dft", "energy_above_hull_meV_per_atom": 218, "magnetic_order": "ferrimagnetic"}, "notes_on_the_results": {"notes": ["The anisotropy is not settled, since the spins' response to spin–orbit coupling could not be solved.", "The remaining notes are on the crystal's structure and ground state.", "The crystal comes out as a metal with its U, which suits insulators: a U favours moments, and an order of charges or orbitals that would open a gap can be missed."]}, "run_times": {"this_calculation": ["r²SCAN single point with force-theorem magnetic anisotropy, stopped by an error (12 atoms, 336 k-points, spin-polarised): 30 s on 16 vCPUs (AMD EPYC)."]}}